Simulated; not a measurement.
{"formula": "Ag2SiSe3", "space_group": "P2_1/c", "property": "point defect", "of": {"defect": "interstitial Se"}, "method": {"name": "r²SCAN supercell at one k-point, searched from several starting structures in PBEsol, corrected for its size, and set against HSE06's band edges", "program": "VASP 6.6.1, with our DFT code for the band edges and the permittivity, and pydefect 0.10.1 for the correction"}, "notes": ["Charges from +2 to −2 were calculated, in a supercell of 48 atoms whose images lie 9.8 Å apart. There, at one mean-value k-point, away from Γ, VASP relaxed 16 defect structures with PBEsol, and then, with r²SCAN, the best at each charge that the defect held. A relaxation stops, often at its first step in the second functional, once it is predicted to gain under 4 meV more in the first or 8 meV in the second, and that gain is counted. One that runs out of steps may have up to 50 meV left. The size correction (after Kumagai and Oba) uses a static permittivity of 10.3 to 12.2 by axis.", "Each charge's spin was chosen at a k-point that splits degenerate levels, and in PBEsol unless another came close there, so a higher one may be the true one. Only its likeliest places were calculated, so a lower one may have been missed. Only the nearest neighbours are listed, so longer bonds may be left out.", "The remaining notes are on the crystal's structure and ground state.", "r²SCAN puts Cu's and Ag's filled d levels too high, so such a compound's gap is typically 0.6 to 1.1 eV too narrow, and can close."], "caution": "Some of these results are doubtful; see the notes after them.", "structure": {"cell": {"a": 6.865, "b": 6.967, "c": 13.838, "beta": 117.86}, "sites": [["Ag", "4e", 0.013, 0.1344, 0.3654], ["Ag", "4e", 0.266, 0.5412, 0.7605], ["Si", "4e", 0.341, 0.6551, 0.4993], ["Se", "4e", 0.0387, 0.7473, 0.8476], ["Se", "4e", 0.3448, 0.1772, 0.0239], ["Se", "4e", 0.3874, 0.6964, 0.1523]], "relaxed_in": "r²SCAN", "starting_structure": "a guess, made by putting other elements into another crystal's structure, and relaxing or resizing it with learned potentials"}, "values": {"stable_charges": null, "transition_levels": null, "formation_energy_with_fermi_level_at_valence_band_top_eV": null, "formation_energy_with_fermi_level_in_mid_gap_eV": null}, "ground_state": {"method": "r²SCAN", "program": "our DFT code", "energy_above_hull_meV_per_atom": 18, "magnetic_order": "none"}, "notes_on_the_results": {"notes": ["The band edges are HSE06's, by our DFT code, 1.7 eV apart. Aligned by the mean electrostatic potential, HSE06's valence-band top lies 0.39 eV below r²SCAN's, and its conduction-band bottom 0.18 eV above r²SCAN's, whose gap is 1.11 eV with the supercell's settings. Unless it is said below, a deep level stays put while those edges move, so its depth changes by that edge's shift.", "The defect's levels aren't settled, since at a charge of −1 and −2 the whole cell rearranged. Started from the same rearrangement, the perfect supercell gains nothing that matters in PBEsol, so the rearrangement is the defect's own, and reaches too far for this cell.", "The study goes on without counting those runs of the defect, so none of the numbers below is settled. That leaves no calculated state at a charge of −1, though one there may be stable. It may lie far lower, so any formation energy below may be far too high, and any charge beyond those that were calculated is a guess. As the Fermi level rises through the gap, the defect's charge goes from +1 to 0. (+1/0) lies 0.01 eV above the valence-band top and 1.67 eV below the conduction-band bottom.", "At a charge of 0, it has 1 Si at 2.24 Å, 1 Se at 2.37 Å and 1 Ag at 2.99 Å, and one Se atom has moved 1.1 Å away from it. At a charge of +1, with one unpaired electron and 33% of the atoms' spin on one Se, it has 2 Se at 2.54 to 2.59 Å and 2 Ag at 2.55 to 2.79 Å, and one Se atom has moved 0.8 Å away from it.", "Formation energy, not settled: 1.10 eV with the Fermi level in mid-gap (1.09 eV at the valence-band top and 1.10 eV at the conduction-band bottom), under the conditions of growth that favour the defect most, with a chemical potential, counted from the element at 0 K, of 0.00 eV for Se, in equilibrium with elemental Se. Under the conditions that favour it least, it costs 0.54 eV more. These energies put the crystal 18 meV per atom above its competing phases of other formulas, which is within the functional's error, so it is taken as level with them, which narrows the chemical potentials' range or fixes them.", "At a charge of +2, −1 and −2 at least one starting structure didn't settle, or rearranged the whole cell, and is left out. (+1/0) lies inside r²SCAN's own valence band, and is in the gap only if it really stays put while that edge moves to HSE06's.", "These further numbers aren't settled. States at a charge of −1 and −2 aren't counted, since the whole cell rearranged. If they are counted, then by r²SCAN's own states, at +2, +1, 0, −1 and −2, (0/−1) lies 0.12 eV below the conduction-band bottom, and the uncounted state at a charge of −2 misses being stable by 0.01 eV.", "The remaining notes are on the crystal's structure and ground state.", "An estimate puts this formula's other structure higher. It rests on a stored DFT result in our DFT code's r²SCAN+rVV10, shifted by a fit to the scale of our DFT code's r²SCAN. Only the shift depends on a structure that a learned potential relaxed."], "on_the_method": {"known_error": "This sort of defect wasn't checked systematically, but donors' levels deeper than 0.1 eV were 0.4 eV from measured ones on average, and anion vacancies' 0.6 eV; formation energies were 0.5 eV off for Schottky and Frenkel pairs, nearly all in halides, and a like calculation of neutral oxygen vacancies was 0.8 eV off."}}, "run_times": {"this_property": ["Our DFT code, r²SCAN single point (24 atoms, 18 k-points): 22 s on 4 vCPUs (AMD EPYC).", "Our DFT code, HSE06 single point with band energies (24 atoms, 36 k-points, bands at 3 k-points): 8.3 min on 32 vCPUs (AMD EPYC).", "Our DFT code, r²SCAN single point with band energies (24 atoms, 36 k-points, bands at 4 k-points): 13 s on 16 vCPUs (AMD EPYC).", "Our DFT code, r²SCAN DFPT Γ-point phonons, permittivity and Born charges with their ground state (24 atoms, 48 k-points, further k-points of its own for the field's response): 8.9 min on 16 vCPUs (AMD EPYC).", "pydefect, finite-size charge corrections, 16 runs: 2 to 4 s each on 4 vCPUs, summing to 47 s.", "Its runs, timed or not, include those on the perfect crystal, and any on an element, but not those behind its hull of competing phases."]}}